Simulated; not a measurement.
{"defect": "N in place of O", "place": "9.5 Å from the electrode's outer plane at interface 1, in the amorphous HfO₂", "stack": "amorphous HfO₂ between TiN(001) electrodes with 5.2 more O per nm²", "series": ["N in place of O, in a stack of amorphous HfO₂ between TiN(001) electrodes with 5.2 more O per nm², by its depth", "Impurities in place of O in the middle of the oxide, in a stack of amorphous HfO₂ between TiN(001) electrodes with 5.2 more O per nm², by the element", "N in place of O in the middle of the oxide, for amorphous HfO₂ between electrodes, by the electrode"], "model": "The clean cell has 301 atoms and an area of 116 Å², with sides of 10.8 and 10.8 Å. It repeats the electrode and the oxide with no vacuum, so it's a shorted capacitor with two interfaces, whose outer planes of metal are 20.0 Å apart. The electrode is 5 atomic planes of rock-salt TiN(001). It has r²SCAN's lattice. The oxide has 6 O atoms beyond its formula for each interface. So thin a glass lies partly in layers along the electrodes. In r²SCAN this glass's bands lie about 0.3 eV higher in its middle than near its faces, which a charged defect feels, and which the given edges average out. The learned potential PET-MAD melted the oxide and cooled it over 19 ps to its bulk's density, with springs that kept the electrode whole and the layers from mixing. r²SCAN took the lowest of 3 such stacks, tried 14 local disturbances on it (none of the last round lowered it by over 0.06 eV), and relaxed its atoms and period. It is one model, and a real interface has many structures. A barrier comes from a straight line through the oxide's inner potentials, extended towards the metal, though in a glass they can bend. ", "method": "Plane-wave PAW DFT, with waves that fade out about a cutoff of 510 eV and end at 561, a shifted 2×2×1 k-mesh and 0.2 eV of Gaussian smearing, extrapolated to none. The meta-GGA r²SCAN and the screened hybrid HSE06 each relaxed all the atoms, and the meta-GGA LAK is a single point on r²SCAN's structures. Each functional's last run had a search for lower electronic states, and a free spin unless a note says otherwise. A hybrid gives the oxide the widest gap of these, and is the least suited to the metal. The learned potential PET-MAD relaxed 14 starts at this site. r²SCAN relaxed 3 of the resulting forms, and then the lowest with its ions moved as for a higher and a lower charge. HSE06 began from r²SCAN's lowest, from any near rival of another charge, and with those moves if a level lay near the Fermi level. Before r²SCAN's lowest form was chosen, another learned potential relaxed 64 distortions of the best so far, which gave no new form to try. The lattice is the clean stack's. Every formation energy includes r²SCAN's step to a 4×4×1 mesh, which is −0.06 eV. The oxide's band edges are its bulk's in the same functional, lined up by the potential at its inner atoms. A glass's lie in the tails of its bands. The cell is neutral, so any charge on the defect comes from the electrodes, whose Fermi level sets it. Every value is for this cell's 8.6 × 10¹³ defects per cm², with no correction to a lone defect. Inside the oxide that density favours smaller charges, lowers a positive defect's levels and raises a negative one's. No value has vibrations or temperature.", "known_errors": "Against 10 measured barriers for electrons, in stacks with stoichiometric interfaces, HSE06 was 1.34 eV off on average (42% of their size), mostly too low. That failed our check, as it did no better between like cases than predicting no change. Against 8 measured barriers for electrons, in stacks with oxidised interfaces, HSE06 was 0.80 eV off on average (25% of their size), mostly too low. That failed our check, as it did no better between like cases than predicting no change. A defect's shift of the barrier had the measured sign in 9 of 9 cases in HSE06, as a median over sites, though 7 of those medians were under 0.1 eV. No formation energy or size of a shift was checked. Where this model's barriers differ from a real gate's, a defect inside the oxide can take another charge there, and its energy differs by about its charge times that. In r²SCAN, doubling the cell's area (at one k-point) lowered the formation energies of charged defects inside the oxide by 0.07 to 0.21 eV in HfO₂ (four cases, averaging 3.5% of their mean size) and by 0.4 to 0.5 eV in SiO₂ (three, 23%). It moved two in amorphous Al₂O₃ by −0.1 and +0.7 eV, the second of which had rebuilt the small cell's glass, and two at an interface by up to 0.06 eV. A harder search, from other random starts, agreed within 0.02 eV in 22 of 23 sampled cases, and lowered one O vacancy in a glass by 1.4 eV (23%). Both used only PET-MAD. Further starts from another learned potential lowered 5 of 50 cases by over 0.1 eV, by a median of 0.4 eV (19%) and up to 4.8, and the method says whether this case had those. No search annealed, so a lower form can still be missed, above all in a glass.", "notes": ["In HSE06 and r²SCAN the bonding also changed over 5 Å from the defect (O152–Hf256), which is particular to this model, and the bands' shifts include that dipole."], "conventions": "A formation energy exchanges atoms with N₂ molecules and O₂ molecules. Edges and peaks count from the Fermi level, and the near atoms' places from the defect, with z rising through the oxide from interface 1 to 2. The barrier runs from the Fermi level to the oxide's conduction edge, and HSE06's is for its own relaxed stack. The bands' shift fades towards a far electrode because the two are shorted. A peak is one in the density of Kohn–Sham states on the oxide's atoms near the defect, between −5 and +2.8 eV, and isn't a charge transition level. An orbital of both spins that lay wholly on those atoms would count as two states. The defect's charge state counts from the clean site, and is inferred from the count of electrons, the spin and the electrode's gain of Bader electrons, where those agree. Other charge states are given if they were found within 0.7 eV in r²SCAN, or 0.35 in HSE06. The electrode's gain is a tenth to four fifths of the charge, since the oxide's polarisation offsets part of it, and its outer layer can take part.", "the_site_in_the_clean_stack_in_r²SCAN": [{"atom": "O158", "bonds_angstrom": ["Hf 2.08", "Hf 2.14", "Hf 2.19", "Hf 2.46"], "bader_charge": -1.38}], "formation_energy_eV": {"HSE06": 4.42, "LAK": 4.5, "r²SCAN": 4.45}, "inferred_charge_state": {"HSE06": "−1", "LAK": "−1", "r²SCAN": "−1"}, "agreement_of_the_functionals": {"formation_energy": "the same sign in all, with a spread of 0.08 eV, or 2% of its mean size"}, "relaxed_structure": {"HSE06": {"bonds_angstrom": {"N302": {"Hf208": 2.05, "Hf144": 2.1, "Hf238": 2.12, "Hf203": 2.35}}, "new_bonds_between_host_atoms_angstrom": {"O152–Hf256": 2.51}, "broken_bonds_angstrom": {"O152–Hf218": 3.18}, "largest_move_of_a_host_atom_angstrom": {"within 5 Å": 0.15, "beyond": 0.52}, "near_atoms_angstrom": {"N302": [0.0, 0.0, 0.0], "Hf208": [1.75, 0.3, -1.02], "Hf144": [-0.5, 1.2, 1.65], "Hf238": [-1.12, -0.91, -1.56], "Hf203": [0.72, -1.86, 1.23], "O167": [-0.35, -2.6, -0.4], "O170": [0.74, -1.05, -2.33], "O162": [-1.05, -0.98, 2.25], "O174": [1.23, -0.11, 2.38], "O251": [2.26, -1.61, -0.32], "O257": [-2.03, 1.06, -1.72], "O242": [-1.0, 2.7, 0.2], "O231": [1.29, 2.36, 1.31], "O197": [0.79, 1.64, -2.38], "O198": [-2.94, -0.87, -0.24], "O172": [-2.58, 1.17, 1.51], "O227": [3.14, 0.6, 0.47]}}, "r²SCAN": {"bonds_angstrom": {"N302": {"Hf208": 2.05, "Hf144": 2.1, "Hf238": 2.12, "Hf203": 2.35}}, "new_bonds_between_host_atoms_angstrom": {"O152–Hf256": 2.46}, "broken_bonds_angstrom": {"O152–Hf218": 3.22}, "largest_move_of_a_host_atom_angstrom": {"within 5 Å": 0.14, "beyond": 0.5}}}, "other_minima_without_the_electronic_search": {"r²SCAN": [{"eV_higher": 2.37, "bonded_to": "four Hf and one O"}]}, "electrons": {"HSE06": {"oxide_edges_nearest_the_defect_in_the_clean_stack_eV": {"valence": -2.76, "conduction": 2.79}, "those_edges_as_the_layer_of_defects_shifts_them_eV": {"valence": -2.54, "conduction": 3.02}, "peaks_that_it_adds_in_that_gap": [{"eV": -2.2, "state": "filled", "states_on_the_near_atoms": 4.5, "mostly_on": ["N302"]}], "bader_electrons_gained_by_the_electrode": -0.33, "bader_charges": {"N302": -1.77, "Hf208": 2.68, "Hf144": 2.69, "Hf238": 2.72, "Hf203": 2.71}, "their_changes_from_the_clean_stack": {"Hf208": -0.07, "Hf144": -0.05, "Hf238": -0.05, "Hf203": -0.03}, "spin_on_the_near_atoms_muB": 0.0, "shift_of_the_oxide's_bands_eV_by_distance_from_that_interface": {"4 Å": 0.11, "7 Å": 0.2, "10 Å": 0.23, "13 Å": 0.23, "16 Å": 0.13}}, "LAK": {"oxide_edges_nearest_the_defect_in_the_clean_stack_eV": {"valence": -2.04, "conduction": 2.54}, "those_edges_as_the_layer_of_defects_shifts_them_eV": {"valence": -1.8, "conduction": 2.79}, "peaks_that_it_adds_in_that_gap": [{"eV": -1.55, "state": "filled", "states_on_the_near_atoms": 4.4, "mostly_on": ["N302"]}], "bader_electrons_gained_by_the_electrode": -0.34, "bader_charges": {"N302": -1.79, "Hf208": 2.69, "Hf144": 2.7, "Hf238": 2.73, "Hf203": 2.72}, "their_changes_from_the_clean_stack": {"Hf208": -0.06, "Hf144": -0.04, "Hf238": -0.05, "Hf203": -0.03}, "spin_on_the_near_atoms_muB": 0.0, "shift_of_the_oxide's_bands_eV_by_distance_from_that_interface": {"4 Å": 0.13, "7 Å": 0.21, "10 Å": 0.25, "13 Å": 0.24, "16 Å": 0.14}}, "r²SCAN": {"oxide_edges_nearest_the_defect_in_the_clean_stack_eV": {"valence": -1.96, "conduction": 2.49}, "those_edges_as_the_layer_of_defects_shifts_them_eV": {"valence": -1.72, "conduction": 2.72}, "peaks_that_it_adds_in_that_gap": [{"eV": -1.47, "state": "filled", "states_on_the_near_atoms": 4.3, "mostly_on": ["N302"]}], "bader_electrons_gained_by_the_electrode": -0.31, "bader_charges": {"N302": -1.74, "Hf208": 2.63, "Hf144": 2.65, "Hf238": 2.68, "Hf203": 2.67}, "their_changes_from_the_clean_stack": {"Hf208": -0.07, "Hf144": -0.05, "Hf238": -0.05, "Hf203": -0.03}, "spin_on_the_near_atoms_muB": 0.0, "shift_of_the_oxide's_bands_eV_by_distance_from_that_interface": {"4 Å": 0.12, "7 Å": 0.21, "10 Å": 0.25, "13 Å": 0.24, "16 Å": 0.14}}}, "run_times": ["search of the defect's forms with the learned potential PET-MAD (301 atoms): 218 s on 16 vCPUs (Intel Xeon).", "relaxation with r²SCAN, 2 runs (301 atoms): 154 to 432 s each on 16 vCPUs (AMD EPYC, Intel Xeon).", "single point with r²SCAN, 4 runs (301 atoms): 286 to 1,782 s each on 32 vCPUs (AMD EPYC, Intel Xeon).", "relaxation with r²SCAN, 5 runs (301 atoms): 623 to 2,061 s each on 32 vCPUs (AMD EPYC, Intel Xeon).", "relaxations with a learned potential, and not DFT (301 atoms): 20 s on one shared H100.", "single point with HSE06, 3 runs (301 atoms): 248 to 254 s each on one H200.", "relaxation with HSE06, 4 runs (301 atoms): 38 to 87 s each on one H200.", "single point with LAK, 2 runs (301 atoms): 704 to 1,008 s each on 32 vCPUs (AMD EPYC)."]}